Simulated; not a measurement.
{"series": "O between two crystals of PtSi(010)", "what_changes": "its amount", "about": "These values are gathered from the members' own records, and the series may have further members that aren't given here. A pair of members is compared in the methods that have both. The methods disagree on it if two put it in opposite orders, each by more than any stated margin, and it's otherwise too close to tell if one is within that margin. Signs are counted likewise. A percentage is null where the mean size is within the margin. Agreement between methods doesn't show that they're right.", "quantities": [{"quantity": "the specific resistance at 300 K, in fΩ m²", "methods_and_checks": ["Landauer transmission at zero bias between perfect leads, by plane-wave DFT, with every method on one structure. The value is 1/G − (1/G₁ + 1/G₂)/2, where G₁ and G₂ are the ballistic conductances of the two leads alone. A join with foreign atoms is in the lowest form that was found with the conductors' faces free to rearrange, and not as a process would leave it. Leads of one conductor are aligned or twinned, so their clean join has no ordinary grain boundary and little or no resistance, whereas two conductors' has its own. Its values can differ twofold between nearly tied forms, or between repeats. This method missed its lab check. On sharp joins of 27 pairs of elemental metals, the main method differed from the resistances measured in cold, mostly sputtered multilayers by a factor of 1.8 on average, with 16 too high, and several off by over threefold. A magnet counted by a quarter of the sum of its two spins' resistances. Without the 4 pairs that mix most in those samples the mean factor was 1.6. Where two pairs' measurements differ by over 75%, it ordered them rightly 83% of the time. Through a layer of h-BN it was many orders of magnitude under the one measurement, whose transferred sheet may not have been in clean contact. We found no usable measurement for a conducting liner, a residue or a compound's join."], "members": [{"member": "about 3 O atoms per nm²", "note": "It has 3.0 per nm². From the bottom up, the repeat's layers of atoms around the O are 4 Pt + 4 Si / 4 Pt + 3 Si / 4 Si + 2 O + 2 Pt / 4 Pt + 3 Si / 4 Pt + 4 Si, with 1.8, 1.6, 1.8 and 1.7 Å between their mean heights. The plane there that the fewest bonds between the leads' atoms cross has 75% as many as in the lower crystal, counting a bond as fading from 2.49 to 2.78 Å. Other forms, in r²SCAN: 1.98 (0.04 J/m² higher) and 2.09 (0.04 J/m² higher).", "r²SCAN": 2.36, "PBEsol": 2.33, "LAK": 2.41, "PBEsol+SOC": 2.4}, {"member": "about 7.5 O atoms per nm²", "note": "It has 7.5 per nm². From the bottom up, the repeat's layers of atoms around the O are 4 Pt + 4 Si / 4 Pt + 2 Si (over 0.9 Å) / 5 O + 4 Si (over 1.0 Å) / 4 Pt + 2 Si / 4 Pt + 4 Si, with 1.8, 1.6, 1.8 and 1.7 Å between their mean heights. The plane there that the fewest bonds between the leads' atoms cross has 63% as many as in the lower crystal, counting a bond as fading from 2.49 to 2.78 Å. Other forms, in r²SCAN: 4.49 (0.01 J/m² higher) and 3.85 (0.03 J/m² higher).", "r²SCAN": 4.16, "PBEsol": 4.03, "LAK": 4.33, "PBEsol+SOC": 4.19}], "agreement": {"margin": 0.02, "all methods": {"on_each_member's_sign": {"agree": 2, "disagree": 0}, "on_each_pair's_order": {"agree": 1, "disagree": 0}}, "PBEsol against r²SCAN": {"on_each_member's_sign": {"agree": 2, "disagree": 0}, "on_each_pair's_order": {"agree": 1, "disagree": 0}, "mean_difference": -0.08, "mean_absolute_difference_as_percent_of_the_mean_size": 2.5, "mean_absolute_difference_in_changes_between_members_as_percent_of_their_mean_size": 5.6}, "LAK against r²SCAN": {"on_each_member's_sign": {"agree": 2, "disagree": 0}, "on_each_pair's_order": {"agree": 1, "disagree": 0}, "mean_difference": 0.11, "mean_absolute_difference_as_percent_of_the_mean_size": 3.4, "mean_absolute_difference_in_changes_between_members_as_percent_of_their_mean_size": 6.7}, "PBEsol+SOC against r²SCAN": {"on_each_member's_sign": {"agree": 2, "disagree": 0}, "on_each_pair's_order": {"agree": 1, "disagree": 0}, "mean_difference": 0.035, "mean_absolute_difference_as_percent_of_the_mean_size": 1.1, "mean_absolute_difference_in_changes_between_members_as_percent_of_their_mean_size": 0.6}}}, {"quantity": "the least work of separation that was found, with the foreign atoms free to take either face, in J/m²", "methods_and_checks": ["Plane-wave DFT, at 0 K, with the other methods as single points. A join with foreign atoms is in the lowest form that was found with the conductors' faces free to rearrange, and not as a process would leave it. Leads of one conductor are aligned or twinned, so their clean join has no ordinary grain boundary and little or no resistance, whereas two conductors' has its own. Its values can differ twofold between nearly tied forms, or between repeats. The work of separation is the least that was found for a cut at the join, with the foreign atoms free to take any place on either face, so a fast crack may need more. The leads' atoms only relax after each such move, though that can rebuild a face. None comes from or goes to the bulk on parting, so the faces keep any vacancies of the join. Works of adhesion missed our lab check, on 12 similar pairs, nearly all with Cu. Clean cells at 0 K differed from the measurements, most of which were made hot, by 99% of their size on average (10 too high)."], "members": [{"member": "about 3 O atoms per nm²", "note": "It has 3.0 per nm². From the bottom up, the repeat's layers of atoms around the O are 4 Pt + 4 Si / 4 Pt + 3 Si / 4 Si + 2 O + 2 Pt / 4 Pt + 3 Si / 4 Pt + 4 Si, with 1.8, 1.6, 1.8 and 1.7 Å between their mean heights. The plane there that the fewest bonds between the leads' atoms cross has 75% as many as in the lower crystal, counting a bond as fading from 2.49 to 2.78 Å. On parting, 5 Si of the leads moved by over 1 Å (up to 1.8), and the work includes whatever that rebuilding gains.", "r²SCAN": 2.46, "PBEsol": 2.64, "RPBE": 1.78}, {"member": "about 7.5 O atoms per nm²", "note": "It has 7.5 per nm². From the bottom up, the repeat's layers of atoms around the O are 4 Pt + 4 Si / 4 Pt + 2 Si (over 0.9 Å) / 5 O + 4 Si (over 1.0 Å) / 4 Pt + 2 Si / 4 Pt + 4 Si, with 1.8, 1.6, 1.8 and 1.7 Å between their mean heights. The plane there that the fewest bonds between the leads' atoms cross has 63% as many as in the lower crystal, counting a bond as fading from 2.49 to 2.78 Å. On parting, 7 Si of the leads moved by over 1 Å (up to 2.3), and the work includes whatever that rebuilding gains.", "r²SCAN": 1.3, "PBEsol": 1.27, "RPBE": 0.81}], "agreement": {"margin": 0.05, "all methods": {"on_each_member's_sign": {"agree": 2, "disagree": 0}, "on_each_pair's_order": {"agree": 1, "disagree": 0}}, "PBEsol against r²SCAN": {"on_each_member's_sign": {"agree": 2, "disagree": 0}, "on_each_pair's_order": {"agree": 1, "disagree": 0}, "mean_difference": 0.075, "mean_absolute_difference_as_percent_of_the_mean_size": 5.6, "mean_absolute_difference_in_changes_between_members_as_percent_of_their_mean_size": 18.1}, "RPBE against r²SCAN": {"on_each_member's_sign": {"agree": 2, "disagree": 0}, "on_each_pair's_order": {"agree": 1, "disagree": 0}, "mean_difference": -0.585, "mean_absolute_difference_as_percent_of_the_mean_size": 31.1, "mean_absolute_difference_in_changes_between_members_as_percent_of_their_mean_size": 16.4}}}]}